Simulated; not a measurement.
{"material": "amorphous SiO₂/largely crystalline HfO₂ with an oxide layer of 50% Sn and 50% Zr", "family": "dipole layers between amorphous silica and largely crystalline hafnia", "design": {"dopant": "Zr", "codopant": "Sn", "share": 50}, "added_cations_1e14_per_cm2": {"Sn": 3.63, "Zr": 3.63}, "method": "Learned potentials made this structure. NEP89 quenched the two films, and PET-MAD relaxed them, and then, with every mass set to 25 u, melted the middle of the stack at 5000 K, held it at 3200 K for 4.5 ps, cooled it to 1400 K in 9 ps and then to 100 K, and relaxed it. r²SCAN at 500 eV (PAW, Γ point, dipole correction) then relaxed it for up to 12 steps, towards 0.12 eV/Å. Atoms tagged 0 stayed where the potentials put them, and those tagged 2 moved as one body. The undoped stacks' and crystalline oxides' values were calculated beforehand in the DFT code, with the same PAW files. A threshold shift is the vacuum step of a blank, which is the same stack with a layer of HfO₂, less this stack's.", "check_against_measurements": "This method missed its check: for six elements, differences between mean shifts were 0.32 V off, where 0.25 was allowed and predicting no change gives 0.44. That supports a large change's direction, and not its size. The other quantities are unchecked. No measured shift was compared for Sn. No measured shift was compared for Zr.", "limits": "There is no silicon channel, gate metal or fixed charge, and the layer was put at the interface by hand. The potentials have no explicit long-range electrostatics. PET-MAD's energies favour large dipoles more than r²SCAN's do, so it probably exaggerates differences between layers. The slab's free faces can set its gap. The melt's height is fixed by an assumed volume for each oxide, which the added thickness mostly repeats.", "note": "This is one small glass. Its step scatters from glass to glass by 0.6 to 1.2 V, depending on the layer, so only the mean of many is a prediction. A state's shares are as the DFT code divides it among the atoms, and another division would give other shares.", "zero_of_the_shifts": "The blank only adds HfO₂ to HfO₂, which should shift nothing, yet its vacuum step lies 0.26 ± 0.05 V from that of the stack with no layer, for an unknown cause. So the zero of these shifts is unsure by about that much, and those from the blank were mostly more negative than the measured ones. This layer's mean shift is negative from the blank and positive from the stack with no layer, so the calculation doesn't show which way it moves a threshold.", "threshold_shift_of_all_cells_V": {"mean": -0.092, "standard_error": 0.066, "cells": 121, "mean_from_the_stack_with_no_layer": 0.193}, "r2SCAN": {"vacuum_step_hafnia_less_silica_eV": -1.594, "slab_gap_eV": 2.948, "highest_filled_state_shares": {"O": 0.95, "Si": 0.02, "Hf": 0.01, "Sn": 0.01, "Zr": 0.01}, "lowest_empty_state_shares": {"O": 0.52, "Si": 0.01, "Hf": 0.03, "Sn": 0.36, "Zr": 0.07}, "threshold_shift_V": -0.312, "largest_force_left_eV_per_angstrom": 0.168, "dopants": {"Sn": {"effective_coordination_number": 4.15, "oxygen_bond_angstrom": 1.981, "share_of_its_oxygens_on_Si": 0.38, "share_of_its_oxygens_on_Hf": 0.38}, "Zr": {"effective_coordination_number": 5.41, "oxygen_bond_angstrom": 2.091, "share_of_its_oxygens_on_Si": 0.14, "share_of_its_oxygens_on_Hf": 0.71}}, "Si_O_Si_bridges": 43, "oxygens_on_one_Si": 10, "O_O_bonds": 0}, "structure_from_the_learned_potentials": {"cell_angstrom": [10.5, 10.5, 30.0], "elements": "O O O O O Si O Si O O O O Si O Si O Si O Si O O O O Si O Si Si Si O Si O O O Si O Si Si O Si Si O O Si O O Si O Si O O O O O O O Si Si O O O O Si O O O O O O Si O O Si O Hf O O O O Hf Hf O O Hf O O Hf O O Hf O Hf O O O O O Hf O Hf O O O O O O O Hf O O O Hf Hf Hf O O Hf O Hf Hf O O O Hf Hf Hf O O O O O O Hf Hf Hf O O Hf O O O O O O Hf O O O O Sn O Zr Zr Sn Zr O O O O O O O Zr O O O O Sn Sn", "tags": "000101110101011001100000000101101110000000101101110011000101111110111101122221211211221121212222121122221221211221121212221111222112111211111212111111111111111111111111", "positions_angstrom": [[1.98, 3.914, 8.252], [7.871, 2.614, 8.37], [5.545, 5.747, 6.874], [7.519, 6.805, 10.983], [4.013, 0.08, 6.294], [1.185, 0.95, 12.581], [4.09, 3.976, 13.131], [0.819, 5.845, 11.752], [9.98, 6.447, 5.492], [8.537, 4.673, 9.995], [4.756, 4.007, 8.642], [8.94, 9.704, 15.835], [0.583, 4.335, 8.982], [6.598, 1.993, 12.95], [4.876, 9.674, 10.146], [0.914, 9.46, 9.232], [7.845, 2.907, 6.755], [1.567, 4.756, 12.691], [2.049, 10.455, 9.832], [8.814, 4.104, 6.234], [8.344, 1.584, 5.92], [6.611, 7.559, 8.551], [1.002, 4.284, 5.838], [5.262, 9.753, 6.91], [1.362, 9.98, 6.718], [8.335, 0.04, 6.442], [10.143, 5.045, 6.333], [7.048, 3.037, 11.826], [5.351, 8.254, 6.286], [6.093, 6.142, 15.739], [1.559, 7.277, 11.964], [2.798, 0.661, 8.546], [9.738, 5.953, 12.094], [6.085, 0.442, 12.685], [10.189, 1.137, 13.208], [9.176, 7.733, 6.131], [5.084, 4.227, 7.072], [10.095, 8.07, 7.427], [2.203, 3.553, 6.664], [0.196, 9.522, 7.783], [6.27, 3.27, 6.504], [4.989, 9.603, 8.497], [2.726, 3.674, 12.336], [9.394, 0.018, 7.697], [8.254, 2.313, 10.966], [4.72, 4.266, 10.198], [2.123, 1.965, 6.359], [4.253, 4.454, 14.649], [5.415, 8.287, 10.737], [3.263, 3.86, 10.804], [6.756, 10.362, 6.781], [8.835, 9.25, 5.513], [3.302, 9.737, 10.554], [5.821, 3.293, 10.835], [10.26, 2.956, 9.154], [2.582, 0.539, 6.946], [6.294, 7.138, 7.004], [1.866, 10.184, 13.317], [7.734, 7.048, 6.323], [1.476, 9.734, 16.662], [5.191, 5.812, 10.302], [8.357, 5.499, 11.401], [6.455, 7.704, 15.724], [10.229, 10.072, 18.525], [1.228, 0.792, 10.95], [10.331, 5.324, 7.935], [2.126, 2.254, 12.804], [0.908, 5.257, 10.254], [8.72, 3.088, 9.632], [3.452, 1.037, 16.497], [3.7, 4.014, 6.256], [6.2, 7.064, 10.08], [8.864, 7.479, 17.19], [1.844, 7.314, 22.98], [5.341, 0.631, 24.508], [0.093, 0.944, 22.681], [5.34, 3.438, 24.446], [9.011, 4.442, 17.093], [8.844, 2.064, 22.975], [5.081, 0.62, 18.375], [0.431, 7.712, 14.78], [1.841, 0.631, 24.503], [3.524, 3.362, 20.298], [7.426, 5.275, 19.532], [5.345, 8.691, 24.454], [5.344, 7.315, 22.984], [2.876, 4.342, 15.485], [5.665, 10.11, 16.597], [3.594, 9.98, 24.079], [1.83, 7.566, 20.847], [0.095, 9.982, 24.077], [7.232, 10.353, 18.571], [3.593, 0.945, 22.688], [8.844, 5.879, 24.505], [5.339, 5.877, 24.508], [7.097, 8.723, 22.503], [1.741, 0.54, 18.17], [0.093, 6.197, 22.686], [7.382, 8.926, 16.917], [5.438, 7.584, 20.849], [1.842, 5.878, 24.501], [3.593, 6.198, 22.685], [1.84, 3.438, 24.44], [7.093, 6.199, 22.692], [1.777, 10.062, 20.133], [3.587, 3.468, 22.49], [0.091, 4.727, 24.07], [3.626, 7.187, 19.015], [0.093, 8.718, 22.5], [10.429, 4.976, 19.198], [0.318, 3.412, 20.461], [3.589, 4.728, 24.072], [5.342, 2.064, 22.979], [8.845, 2.506, 20.86], [1.946, 4.753, 20.686], [7.095, 9.981, 24.084], [5.362, 2.239, 20.788], [1.842, 2.063, 22.972], [7.015, 9.032, 20.379], [1.846, 8.689, 24.449], [8.842, 3.44, 24.444], [0.088, 3.469, 22.487], [1.88, 6.126, 19.198], [5.477, 6.275, 19.158], [0.088, 8.963, 20.338], [6.913, 7.789, 18.725], [7.091, 3.472, 22.493], [7.093, 0.949, 22.694], [8.845, 8.69, 24.457], [0.202, 2.032, 18.992], [7.396, 10.125, 13.23], [7.091, 4.729, 24.076], [6.915, 3.464, 20.327], [3.517, 8.868, 20.253], [3.518, 9.813, 18.424], [8.848, 0.632, 24.505], [8.938, 6.402, 18.876], [1.875, 2.253, 20.948], [5.145, 4.683, 20.3], [8.857, 7.516, 20.644], [8.796, 10.146, 20.698], [3.602, 8.722, 22.498], [7.587, 4.459, 12.397], [8.844, 7.317, 22.985], [1.16, 6.094, 17.114], [5.273, 10.067, 20.226], [1.447, 2.59, 16.874], [4.792, 0.188, 13.593], [1.886, 8.253, 13.629], [3.428, 8.332, 14.833], [0.238, 8.219, 16.655], [3.588, 3.095, 16.961], [0.422, 4.249, 17.007], [7.154, 3.399, 16.55], [5.599, 5.678, 17.258], [4.888, 5.931, 14.666], [7.238, 5.07, 15.427], [8.091, 1.984, 15.571], [7.716, 2.622, 18.639], [5.695, 0.26, 11.085], [3.337, 1.85, 18.868], [8.914, 1.054, 19.2], [5.172, 3.385, 15.485], [3.074, 4.452, 18.491], [0.327, 7.575, 18.86], [5.487, 2.54, 17.747], [8.712, 0.557, 14.375], [4.098, 10.093, 15.32]]}, "structure_after_r2SCAN": {"cell_angstrom": [10.5, 10.5, 30.0], "elements": "O O O O O Si O Si O O O O Si O Si O Si O Si O O O O Si O Si Si Si O Si O O O Si O Si Si O Si Si O O Si O O Si O Si O O O O O O O Si Si O O O O Si O O O O O O Si O O Si O Hf O O O O Hf Hf O O Hf O O Hf O O Hf O Hf O O O O O Hf O Hf O O O O O O O Hf O O O Hf Hf Hf O O Hf O Hf Hf O O O Hf Hf Hf O O O O O O Hf Hf Hf O O Hf O O O O O O Hf O O O O Sn O Zr Zr Sn Zr O O O O O O O Zr O O O O Sn Sn", "tags": "000101110101011001100000000101101110000000101101110011000101111110111101122221211211221121212222121122221221211221121212221111222112111211111212111111111111111111111111", "positions_angstrom": [[1.98, 3.914, 8.252], [7.871, 2.614, 8.37], [5.545, 5.747, 6.874], [7.573, 6.825, 10.971], [4.013, 0.08, 6.294], [1.36, 0.986, 12.533], [4.177, 4.159, 13.111], [0.844, 5.837, 11.748], [9.98, 6.447, 5.492], [8.552, 4.675, 9.986], [4.756, 4.007, 8.642], [9.337, 9.644, 15.548], [0.583, 4.335, 8.982], [6.607, 1.983, 12.933], [4.887, 9.666, 10.144], [0.914, 9.46, 9.232], [7.845, 2.907, 6.755], [1.612, 4.773, 12.719], [2.077, 10.432, 9.813], [8.814, 4.104, 6.234], [8.344, 1.584, 5.92], [6.611, 7.559, 8.551], [1.002, 4.284, 5.838], [5.262, 9.753, 6.91], [1.362, 9.98, 6.718], [8.335, 0.04, 6.442], [10.143, 5.045, 6.333], [7.058, 3.03, 11.818], [5.351, 8.254, 6.286], [6.768, 5.864, 15.616], [1.6, 7.266, 11.858], [2.798, 0.661, 8.546], [9.766, 5.931, 12.098], [6.148, 0.418, 12.667], [10.364, 1.238, 13.104], [9.176, 7.733, 6.131], [5.084, 4.227, 7.072], [10.095, 8.07, 7.427], [2.203, 3.553, 6.664], [0.196, 9.522, 7.783], [6.27, 3.27, 6.504], [4.989, 9.603, 8.497], [2.816, 3.74, 12.348], [9.394, 0.018, 7.697], [8.269, 2.312, 10.965], [4.762, 4.282, 10.191], [2.123, 1.965, 6.359], [4.584, 4.426, 14.631], [5.46, 8.298, 10.747], [3.303, 3.92, 10.811], [6.756, 10.362, 6.781], [8.835, 9.25, 5.513], [3.302, 9.661, 10.532], [5.834, 3.278, 10.821], [10.26, 2.956, 9.154], [2.582, 0.539, 6.946], [6.294, 7.138, 7.004], [1.953, 10.174, 13.255], [7.734, 7.048, 6.323], [2.507, 9.496, 16.452], [5.246, 5.819, 10.307], [8.381, 5.502, 11.392], [7.249, 7.38, 15.566], [11.11, 9.829, 18.237], [1.358, 0.861, 10.91], [10.331, 5.324, 7.935], [2.315, 2.279, 12.813], [0.921, 5.216, 10.268], [8.724, 3.087, 9.629], [4.235, 0.832, 16.559], [3.7, 4.014, 6.256], [6.242, 7.077, 10.086], [9.692, 7.396, 17.14], [2.66, 7.115, 22.875], [6.157, 0.432, 24.403], [0.909, 0.746, 22.577], [6.156, 3.24, 24.341], [9.95, 4.169, 16.777], [9.66, 1.865, 22.87], [5.862, 0.382, 18.201], [0.996, 7.583, 14.803], [2.657, 0.433, 24.398], [4.346, 3.168, 20.232], [8.244, 5.052, 19.401], [6.161, 8.493, 24.349], [6.16, 7.116, 22.88], [3.22, 4.255, 15.534], [6.204, 9.675, 16.504], [4.41, 9.781, 23.974], [2.652, 7.36, 20.763], [0.911, 9.783, 23.973], [7.991, 10.146, 18.378], [4.409, 0.747, 22.583], [9.66, 5.68, 24.4], [6.154, 5.679, 24.403], [7.913, 8.524, 22.398], [2.564, 0.374, 18.097], [0.909, 5.999, 22.581], [8.07, 8.684, 16.736], [6.241, 7.378, 20.746], [2.658, 5.679, 24.396], [4.409, 6.0, 22.58], [2.656, 3.24, 24.336], [7.908, 6.0, 22.588], [2.557, 9.875, 20.078], [4.402, 3.269, 22.386], [0.906, 4.529, 23.965], [4.421, 6.967, 18.925], [0.909, 8.52, 22.395], [11.165, 4.818, 19.184], [1.098, 3.195, 20.343], [4.405, 4.529, 23.967], [6.158, 1.865, 22.874], [9.642, 2.281, 20.739], [2.74, 4.539, 20.609], [7.91, 9.782, 23.979], [6.192, 2.052, 20.694], [2.658, 1.864, 22.867], [7.803, 8.821, 20.247], [2.662, 8.491, 24.344], [9.658, 3.241, 24.339], [0.904, 3.27, 22.382], [2.65, 5.905, 19.158], [6.26, 6.047, 19.066], [0.901, 8.801, 20.266], [7.686, 7.554, 18.626], [7.907, 3.274, 22.388], [7.909, 0.75, 22.589], [9.661, 8.492, 24.352], [1.016, 1.717, 18.976], [7.55, 10.12, 12.996], [7.907, 4.53, 23.972], [7.748, 3.254, 20.231], [4.33, 8.647, 20.167], [4.264, 9.599, 18.386], [9.664, 0.434, 24.4], [9.734, 6.252, 18.826], [2.685, 2.069, 20.853], [5.978, 4.485, 20.241], [9.631, 7.332, 20.571], [9.612, 9.945, 20.482], [4.418, 8.523, 22.393], [7.574, 4.471, 12.362], [9.66, 7.119, 22.88], [1.92, 5.998, 17.081], [6.08, 9.857, 20.094], [2.216, 2.376, 16.916], [4.99, 0.094, 13.718], [2.203, 8.251, 13.431], [3.9, 8.126, 14.368], [1.11, 7.992, 16.694], [4.314, 2.867, 16.937], [1.372, 4.147, 16.524], [7.915, 3.296, 16.502], [6.487, 5.359, 17.178], [5.367, 5.818, 14.786], [7.845, 4.774, 15.163], [8.44, 1.833, 15.401], [8.55, 2.436, 18.512], [5.65, 0.276, 11.09], [4.167, 1.655, 18.832], [9.712, 0.836, 18.984], [5.511, 3.295, 15.329], [3.929, 4.285, 18.426], [1.119, 7.388, 18.849], [6.279, 2.321, 17.57], [8.916, 0.437, 14.139], [4.447, 9.713, 15.404]]}, "run_times": ["melt and quench of 2 cells with the learned potential PET-MAD, 64 runs (168 atoms): 2,034 to 7,077 s each on 4 vCPUs (AMD EPYC, Intel Xeon).", "r²SCAN relaxation, 127 runs (168 atoms): 129 to 1,223 s each on 16 vCPUs (AMD EPYC, Intel Xeon).", "HSE06 single point, 4 runs (168 atoms): 592 to 696 s each on 16 vCPUs (AMD EPYC, Intel Xeon)."]}